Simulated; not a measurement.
{"formula": "BaAl2Sb2", "space_group": "R-3m", "property": "optical response and colour of a metal", "method": {"name": "r²SCAN+rVV10", "program": "dft", "known_error": "In our tests on 21 metals, its reflectance near 633 nm missed the measured one by 4 percentage points in the median, but by 19 to 28 in copper, TiN and AuAl₂, and in an earlier test by 38 in VN."}, "notes": ["The spectrum is that of independent particles, without local fields or spin–orbit coupling. The free electrons' damping isn't calculated, but taken as 0.1 eV. The transitions between bands are smeared by 0.1 eV, and their lifetimes, which would smooth peaks and dips, are left out.", "A reflectance is a flat surface's at normal incidence, and the colour is that of its mirror reflection in daylight. They and ε are means over polarisations. The film is free-standing and has that mean ε, and the sunlight is AM1.5G. The sphere is far smaller than the wavelength, and a value for a range is a mean over photon energy."], "caution": "Some of these results are doubtful; see the notes after them.", "values": {"unscreened_plasma_energy_of_free_electrons_eV": null, "polarisation_of_plasmon_and_onset": "none, as they are those of the mean ε", "lowest_plasmon_eV": null, "interband_onset_eV": 1.12, "reflectance_percent": {"450 nm": 46, "550 nm": 42, "633 nm": 40, "650 nm": 40}, "permittivity_at_633_nm": {"ε1": 16, "ε2": 7.6}, "interband_ε2": {"0.5 eV": 0.0, "0.75 eV": 0.09, "1 eV": 0.59, "1.25 eV": 1.8, "1.5 eV": 5.6, "2 eV": 7.9, "3 eV": 17, "5 eV": 8.1}, "colour_CIELAB": {"L*": 71, "a*": -1, "b*": -4, "C*": 4}, "sunlight_absorbed_by_an_opaque_piece_percent": 61, "daylight_through_a_10_nm_film_percent": 33, "width_of_hyperbolic_range_eV": 0.0, "absorption_of_a_small_sphere_in_water_um2_per_um3": {"400 to 700 nm": 7.4, "700 to 1350 nm": 1.2}, "mean_interband_ε2_from_800_to_2500_nm": 1.5}, "structure": {"cell": {"a": 4.427, "c": 27.811}, "sites": [["Ba", "3a", 0, 0, 0], ["Al", "6c", 0, 0, 0.4543], ["Sb", "6c", 0, 0, 0.2485]], "relaxed_in": "r²SCAN+rVV10", "starting_structure": "a calculated one from the Alexandria database"}, "ground_state": {"method": "r²SCAN+rVV10", "program": "dft", "energy_above_hull_meV_per_atom": 52, "magnetic_order": "none"}, "notes_on_the_results": {"notes": ["In this method it is a semimetal, whose few free carriers depend on how the Fermi level is smeared. Their plasma energy comes out about 0.5 eV (0.5 across c and 0.6 along c), which is too rough to count as a value, and the plasmon gets none either.", "Up to 8 eV, the mean ε₂ of the transitions between bands has local peaks of 18 at 2.9 eV and 19 at 3.7 eV. It first reaches 1 at 1.12 eV.", "At 633 nm, depending on the polarisation, it reflects 39% across c and 41% along c, a contrast of 2 points.", "The absorption of a small sphere of it in water has no strong, clear peak between 0.5 and 5 eV, but rises to 57 μm² per μm³ by 5 eV. The sphere's plasmon needs ε₁ near −3.5 and a small ε₂.", "From 3.75 eV to 4.46 eV, ε₁ is negative for one polarisation and positive for another. But to count as hyperbolic it has to be larger in size than ε₂ in both, and no such range is 0.05 eV wide. Within that stretch it comes nearest at 4.22 eV, where ε is −5.8 + 18i across c and 4.3 + 14i along c.", "The remaining notes are on the crystal's structure and ground state.", "The ground state's bands, in r²SCAN+rVV10, touch or overlap only slightly, and that functional can close a real gap."]}, "run_times": {"this_property": ["r²SCAN+rVV10 single point with independent-particle optics (5 atoms, 400 k-points, 71 bands, k·p interpolation between the k-points): 40 s on 4 vCPUs (AMD EPYC)."]}}